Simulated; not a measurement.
{"formula": "CaLaMg2Co", "space_group": "P4/mmm", "property": "orbital make-up of the electronic states", "method": {"name": "r²SCAN, with Löwdin's projections of the states", "program": "our DFT code", "known_error": "In our tests on 61 crystals, our DFT code and VASP agreed within 0.05 eV on a centre and 1 point on a share nine times in ten, but another choice of orbitals often changes a share by 10 to 60% of itself, and typically moves a centre by 0.1 eV, or by 0.3 for an early metal's d and 0.7 for a metal's p."}, "notes": ["Our DFT code projects the states on free atoms' orbitals, made orthogonal by Löwdin's method, and our own script averages over energy, so counts and shares are approximate.", "A shell's centre is the mean energy of the middle 80% of its filled states, over all its element's atoms, and its marks are the means around their 10% and 90% points. Its count includes its share of the bonds, so a formally empty shell has one too.", "Energies are from the Fermi level, and states are counted down to −12 eV, or −17 for La 5d. A shell may have gaps between its marks, so its centre is a mean and needn't be a level. Weight in a distant band can pull a mark far out, and the centre too.", "Densities of states are of both spins, and are converged to about 5%, except beside narrow peaks and in dips. Those at the Fermi level are averaged over about 0.1 eV, so beside a steep edge they take in its tail.", "The rest of the states lies in shells that aren't named, such as most elements' outer s, or in no orbital, as between the atoms. Most metals' empty p shells aren't projected on, so their neighbours' counts and shares take in part of that weight.", "The empty d shell of Ca is projected on for the shares, and not for the counts.", "The d shells of Ca and La are wide enough to take in part of the neighbours' states, so their weight in the filled states and at the Fermi level can be too high.", "The f shell of La is empty in the free atom, so its count is mixed in from other states, and its weight in the filled states and at the Fermi level depends much on the projection.", "The remaining notes are on the crystal's structure and ground state.", "r²SCAN puts the magnetic metals Cr, Fe and Co too low in energy beside many of their compounds, so one that has been made can seem unstable, most of all where that element is among its competing phases.", "r²SCAN can give a metal moments that are too large, or that the real one lacks, and can choose the wrong order."], "structure": {"cell": {"a": 5.244, "c": 4.963}, "sites": [["Ca", "1a", 0, 0, 0], ["La", "1c", 0.5, 0.5, 0], ["Mg", "2e", 0, 0.5, 0.5], ["Co", "1d", 0.5, 0.5, 0.5]], "relaxed_in": "r²SCAN", "starting_structure": "a calculated one from the Alexandria database"}, "values": {"filled_shells": {"La 5d": {"electrons_per_atom": 3.2, "centre_eV": -1.57, "lower_mark_eV": -2.9, "upper_mark_eV": -0.3}, "La 4f": {"electrons_per_atom": 0.2, "centre_eV": -1.04, "lower_mark_eV": -2.2, "upper_mark_eV": -0.2}, "Co 3d": {"electrons_per_atom": 8.1, "centre_eV": -1.76, "lower_mark_eV": -2.4, "upper_mark_eV": -0.7}}, "states_at_the_fermi_level_per_eV_per_atom": 0.54, "mean_states_per_eV_per_atom_in_ranges_from_the_fermi_level": {"−1.5 to 0 eV": 0.88, "−0.3 to 0 eV": 0.62, "0 to 0.3 eV": 0.49, "0 to 1.5 eV": 0.73}, "shares_at_the_fermi_level_percent": {"La 5d": 24, "Co 3d": 18, "Ca 3d": 17, "La 4f": 4, "the rest": 36}, "states_at_the_fermi_level_per_eV_per_atom_of_its_element": {"Ca 3d": 0.45, "La 5d": 0.66, "La 4f": 0.12, "Co 3d": 0.49}}, "ground_state": {"method": "r²SCAN", "program": "our DFT code", "energy_above_hull_meV_per_atom": 122, "magnetic_order": "antiferromagnetic"}, "notes_on_the_results": {"notes": ["Within 1.5 eV of the Fermi level the density of states, per eV and atom and averaged over about 0.1 eV, is highest (1.86) at the lower end of that range. Within 1.5 eV of the Fermi level it is lowest (0.45) at +0.15 eV."]}, "run_times": {"this_property": ["Our DFT code, r²SCAN single point with density of states, 2 runs (10 atoms, 7×7×7 k-mesh, 13×13×13 k-mesh for the density of states, spin-polarised): 59 to 96 s each on 16 vCPUs (Intel Xeon).", "Of these, the runs added for the analysis of the shells (methods run: r²SCAN) used 26 vCPU-minutes.", "Of these, the runs added for the analysis of the Fermi level (methods run: r²SCAN) used 16 vCPU-minutes.", "A calculation may also rest on runs that weren't added for it."]}}